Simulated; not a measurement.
{"material": "amorphous SiO₂/largely crystalline HfO₂ with an oxide layer of 50% V and 50% Zr", "family": "dipole layers between amorphous silica and largely crystalline hafnia", "design": {"dopant": "V", "codopant": "Zr", "share": 50}, "added_cations_1e14_per_cm2": {"V": 3.63, "Zr": 3.63}, "method": "Learned potentials made this structure. NEP89 quenched the two films, and PET-MAD relaxed them, and then, with every mass set to 25 u, melted the middle of the stack at 5000 K, held it at 3200 K for 4.5 ps, cooled it to 1400 K in 9 ps and then to 100 K, and relaxed it. r²SCAN at 500 eV (PAW, Γ point, dipole correction) then relaxed it for up to 12 steps, towards 0.12 eV/Å. Atoms tagged 0 stayed where the potentials put them, and those tagged 2 moved as one body. The undoped stacks' and crystalline oxides' values were calculated beforehand in the DFT code, with the same PAW files. A threshold shift is the vacuum step of a blank, which is the same stack with a layer of HfO₂, less this stack's.", "check_against_measurements": "This method missed its check: for six elements, differences between mean shifts were 0.32 V off, where 0.25 was allowed and predicting no change gives 0.44. That supports a large change's direction, and not its size. The other quantities are unchecked. No measured shift was compared for V. No measured shift was compared for Zr.", "limits": "There is no silicon channel, gate metal or fixed charge, and the layer was put at the interface by hand. The potentials have no explicit long-range electrostatics. PET-MAD's energies favour large dipoles more than r²SCAN's do, so it probably exaggerates differences between layers. The slab's free faces can set its gap. The melt's height is fixed by an assumed volume for each oxide, which the added thickness mostly repeats.", "note": "This is one small glass. Its step scatters from glass to glass by 0.6 to 1.2 V, depending on the layer, so only the mean of many is a prediction. A state's shares are as the DFT code divides it among the atoms, and another division would give other shares.", "zero_of_the_shifts": "The blank only adds HfO₂ to HfO₂, which should shift nothing, yet its vacuum step lies 0.26 ± 0.05 V from that of the stack with no layer, for an unknown cause. So the zero of these shifts is unsure by about that much, and those from the blank were mostly more negative than the measured ones. This layer's mean shift is negative from the blank and positive from the stack with no layer, so the calculation doesn't show which way it moves a threshold.", "threshold_shift_of_all_cells_V": {"mean": -0.211, "standard_error": 0.069, "cells": 127, "mean_from_the_stack_with_no_layer": 0.052}, "r2SCAN": {"vacuum_step_hafnia_less_silica_eV": -1.663, "slab_gap_eV": 1.465, "highest_filled_state_shares": {"O": 0.95, "Si": 0.04, "Hf": 0.0, "Zr": 0.0, "V": 0.0}, "lowest_empty_state_shares": {"O": 0.23, "Si": 0.0, "Hf": 0.03, "Zr": 0.01, "V": 0.73}, "threshold_shift_V": -0.027, "largest_force_left_eV_per_angstrom": 0.076, "dopants": {"V": {"effective_coordination_number": 3.98, "oxygen_bond_angstrom": 1.745, "share_of_its_oxygens_on_Si": 0.06, "share_of_its_oxygens_on_Hf": 0.71}, "Zr": {"effective_coordination_number": 5.26, "oxygen_bond_angstrom": 2.087, "share_of_its_oxygens_on_Si": 0.38, "share_of_its_oxygens_on_Hf": 0.48}}, "Si_O_Si_bridges": 41, "oxygens_on_one_Si": 14, "O_O_bonds": 0}, "structure_from_the_learned_potentials": {"cell_angstrom": [10.5, 10.5, 30.0], "elements": "O O O O O O O O O Si O O Si Si O Si Si Si O O O O O O O Si O O O O O Si O O O O O O O O O O Si Si Si O Si O O O Si O O O Si Si O O Si Si Si O Si O Si Si O O Si O Si Si O Hf O O O O O O O Hf Hf O O O Hf Hf O Hf O O O Hf Hf O Hf O O O Hf O O O O O O Hf O O O O Hf O O Hf O Hf Hf O O O O Hf O Hf O O O O O Hf O Hf Hf O Hf Hf O Hf O Hf O O O O O O Zr O O O O O O Zr O O O O Zr V O V O V O V Zr O", "tags": "10010001001010111010110111011000110111100011001000000010111011111011000022212112122111212112221111111212121121222111112212211211122222122122212211111111111111111111111111", "positions_angstrom": [[2.546, 1.837, 10.745], [7.977, 2.748, 7.101], [0.426, 9.484, 7.683], [4.883, 7.473, 13.372], [2.584, 2.646, 5.973], [4.185, 0.449, 6.434], [9.515, 9.741, 5.496], [1.502, 5.869, 10.024], [2.039, 4.202, 8.0], [7.746, 1.691, 8.296], [9.612, 10.188, 12.167], [6.371, 1.012, 7.84], [2.171, 0.695, 9.67], [0.568, 9.525, 6.057], [3.949, 6.275, 15.743], [5.234, 4.83, 9.884], [1.412, 6.771, 11.364], [9.56, 9.828, 8.471], [5.399, 0.514, 10.402], [1.297, 8.131, 5.559], [8.547, 5.988, 10.461], [3.122, 9.9, 9.831], [8.597, 4.931, 5.859], [8.292, 7.222, 12.79], [7.423, 2.17, 9.811], [2.317, 1.97, 12.371], [0.085, 3.268, 6.471], [5.293, 5.776, 11.229], [0.178, 5.97, 12.229], [8.351, 9.051, 7.715], [9.152, 0.88, 8.301], [5.559, 10.349, 7.092], [3.817, 1.92, 13.03], [0.888, 8.285, 11.318], [2.138, 6.81, 7.735], [0.697, 0.189, 10.081], [9.377, 9.061, 9.876], [6.362, 2.166, 12.187], [1.077, 4.927, 15.256], [9.245, 4.48, 8.443], [2.243, 1.184, 8.126], [7.773, 6.522, 7.81], [8.962, 5.998, 12.015], [4.512, 7.104, 11.85], [9.147, 3.828, 6.935], [1.614, 5.299, 5.676], [5.339, 1.553, 13.361], [8.038, 7.598, 5.474], [1.598, 0.23, 5.724], [6.657, 4.666, 9.07], [1.607, 3.85, 6.481], [4.051, 5.562, 8.993], [10.165, 6.702, 6.839], [6.602, 9.758, 5.953], [6.007, 2.012, 10.591], [1.216, 6.734, 6.4], [1.3, 0.92, 12.981], [8.803, 9.218, 14.415], [4.706, 9.622, 9.86], [2.69, 1.112, 6.556], [8.272, 7.759, 14.355], [2.906, 6.769, 11.936], [10.434, 9.562, 10.985], [4.902, 8.348, 10.845], [1.784, 9.149, 15.523], [8.066, 5.465, 8.991], [4.984, 3.245, 10.232], [4.398, 9.144, 20.371], [8.619, 6.443, 6.438], [5.19, 9.317, 8.324], [2.451, 5.576, 8.748], [8.099, 9.102, 6.104], [5.597, 3.922, 22.709], [4.127, 7.422, 24.096], [2.831, 2.176, 24.471], [0.015, 5.886, 17.634], [5.274, 9.172, 24.522], [6.923, 5.802, 20.847], [6.376, 5.756, 16.802], [8.126, 3.924, 22.519], [4.799, 0.605, 18.905], [6.713, 5.672, 23.0], [1.462, 2.175, 22.996], [8.401, 0.87, 15.602], [9.246, 2.488, 20.096], [1.852, 9.058, 20.702], [1.464, 9.174, 22.994], [8.27, 7.394, 20.41], [0.025, 2.172, 24.523], [3.25, 7.392, 20.288], [7.104, 7.581, 18.791], [2.832, 9.177, 24.469], [2.83, 5.678, 24.47], [4.127, 0.422, 24.099], [7.833, 3.874, 20.363], [7.947, 5.026, 18.65], [2.996, 3.844, 20.359], [8.482, 3.907, 15.838], [0.754, 10.337, 15.358], [5.469, 9.33, 16.676], [5.709, 9.228, 18.584], [2.877, 7.424, 22.512], [1.077, 4.043, 19.158], [5.272, 5.672, 24.522], [5.983, 3.791, 19.371], [8.081, 5.675, 24.476], [4.131, 2.247, 20.655], [5.077, 9.088, 14.727], [0.347, 3.925, 22.71], [7.506, 0.208, 18.467], [0.348, 7.424, 22.709], [0.025, 9.174, 24.522], [9.378, 7.424, 24.102], [1.359, 7.655, 14.94], [6.945, 2.081, 20.931], [8.648, 5.513, 16.864], [6.016, 2.272, 14.624], [0.257, 4.193, 13.639], [4.126, 3.921, 24.1], [8.127, 0.424, 22.517], [7.331, 9.212, 20.813], [8.083, 2.176, 24.477], [8.128, 7.423, 22.518], [0.481, 1.891, 19.256], [3.53, 3.334, 18.38], [6.714, 2.174, 23.002], [10.072, 0.099, 19.865], [1.632, 2.188, 20.903], [3.206, 9.517, 14.892], [2.876, 0.424, 22.513], [5.599, 0.424, 22.71], [9.379, 0.422, 24.1], [0.348, 0.424, 22.706], [1.462, 5.675, 22.996], [5.874, 5.846, 18.916], [5.273, 2.173, 24.526], [6.715, 9.173, 22.999], [3.302, 0.392, 20.386], [5.601, 7.423, 22.708], [9.377, 3.923, 24.103], [8.082, 9.176, 24.474], [8.194, 0.569, 20.397], [2.874, 3.924, 22.515], [0.024, 5.674, 24.524], [1.89, 8.658, 17.09], [10.038, 7.737, 19.664], [8.996, 6.687, 15.314], [1.924, 0.466, 18.86], [9.981, 0.4, 13.972], [4.206, 5.534, 20.251], [9.603, 5.431, 20.446], [6.692, 7.639, 14.956], [9.62, 2.501, 13.854], [5.749, 2.379, 17.208], [1.723, 3.482, 12.637], [1.788, 6.423, 16.379], [5.593, 10.474, 13.493], [1.714, 5.741, 20.895], [9.875, 1.745, 17.558], [6.152, 4.923, 14.294], [0.785, 9.106, 18.825], [0.505, 5.68, 19.494], [4.586, 7.416, 18.628], [5.006, 2.439, 18.599], [9.708, 9.535, 17.394], [8.82, 0.456, 17.173], [1.864, 6.961, 18.809], [5.611, 6.137, 15.274], [7.661, 3.252, 14.228], [8.73, 4.623, 12.856]]}, "structure_after_r2SCAN": {"cell_angstrom": [10.5, 10.5, 30.0], "elements": "O O O O O O O O O Si O O Si Si O Si Si Si O O O O O O O Si O O O O O Si O O O O O O O O O O Si Si Si O Si O O O Si O O O Si Si O O Si Si Si O Si O Si Si O O Si O Si Si O Hf O O O O O O O Hf Hf O O O Hf Hf O Hf O O O Hf Hf O Hf O O O Hf O O O O O O Hf O O O O Hf O O Hf O Hf Hf O O O O Hf O Hf O O O O O Hf O Hf Hf O Hf Hf O Hf O Hf O O O O O O Zr O O O O O O Zr O O O O Zr V O V O V O V Zr O", "tags": "10010001001010111010110111011000110111100011001000000010111011111011000022212112122111212112221111111212121121222111112212211211122222122122212211111111111111111111111111", "positions_angstrom": [[2.643, 1.84, 10.722], [7.977, 2.748, 7.101], [0.426, 9.484, 7.683], [5.073, 7.458, 13.338], [2.584, 2.646, 5.973], [4.185, 0.449, 6.434], [9.515, 9.741, 5.496], [1.55, 5.868, 10.048], [2.039, 4.202, 8.0], [7.746, 1.691, 8.296], [9.688, 10.171, 12.18], [6.371, 1.012, 7.84], [2.208, 0.695, 9.668], [0.568, 9.525, 6.057], [4.324, 6.216, 15.803], [5.238, 4.833, 9.876], [1.5, 6.777, 11.379], [9.56, 9.828, 8.471], [5.419, 0.534, 10.39], [1.297, 8.131, 5.559], [8.592, 5.933, 10.478], [3.148, 9.894, 9.836], [8.597, 4.931, 5.859], [8.521, 7.211, 12.777], [7.441, 2.192, 9.795], [2.487, 1.93, 12.353], [0.085, 3.268, 6.471], [5.337, 5.778, 11.212], [0.304, 5.923, 12.237], [8.351, 9.051, 7.715], [9.152, 0.88, 8.301], [5.559, 10.349, 7.092], [3.979, 1.839, 13.025], [0.932, 8.27, 11.305], [2.138, 6.81, 7.735], [0.736, 0.201, 10.091], [9.41, 9.065, 9.879], [6.457, 2.185, 12.149], [1.301, 4.933, 15.238], [9.245, 4.48, 8.443], [2.243, 1.184, 8.126], [7.773, 6.522, 7.81], [9.087, 5.929, 12.011], [4.606, 7.119, 11.841], [9.147, 3.828, 6.935], [1.614, 5.299, 5.676], [5.519, 1.502, 13.329], [8.038, 7.598, 5.474], [1.598, 0.23, 5.724], [6.657, 4.666, 9.07], [1.607, 3.85, 6.481], [4.051, 5.562, 8.993], [10.165, 6.702, 6.839], [6.602, 9.758, 5.953], [6.032, 2.03, 10.578], [1.216, 6.734, 6.4], [1.482, 0.84, 12.913], [9.023, 9.206, 14.464], [4.735, 9.636, 9.861], [2.69, 1.112, 6.556], [8.553, 7.73, 14.334], [2.993, 6.808, 11.952], [10.484, 9.556, 10.974], [4.959, 8.363, 10.834], [2.122, 9.121, 15.43], [8.066, 5.465, 8.991], [4.995, 3.252, 10.237], [4.995, 9.236, 20.282], [8.619, 6.443, 6.438], [5.19, 9.317, 8.324], [2.451, 5.576, 8.748], [8.099, 9.102, 6.104], [6.288, 3.982, 22.664], [4.819, 7.483, 24.052], [3.523, 2.236, 24.427], [0.55, 5.876, 17.628], [5.965, 9.232, 24.477], [7.55, 5.865, 20.836], [6.863, 5.717, 16.815], [8.818, 3.984, 22.474], [5.35, 0.699, 18.771], [7.405, 5.732, 22.955], [2.154, 2.235, 22.952], [8.795, 0.898, 15.646], [9.876, 2.57, 19.985], [2.462, 9.115, 20.647], [2.156, 9.234, 22.949], [8.864, 7.434, 20.34], [0.717, 2.232, 24.478], [3.848, 7.456, 20.234], [7.629, 7.698, 18.774], [3.524, 9.237, 24.424], [3.522, 5.738, 24.426], [4.819, 0.482, 24.054], [8.489, 3.953, 20.324], [8.567, 5.266, 18.666], [3.64, 3.911, 20.306], [8.885, 3.883, 15.815], [1.044, 10.264, 15.276], [5.907, 9.324, 16.58], [6.23, 9.286, 18.471], [3.569, 7.484, 22.467], [1.739, 4.087, 19.099], [5.964, 5.732, 24.477], [6.678, 3.859, 19.301], [8.773, 5.735, 24.431], [4.792, 2.321, 20.572], [5.391, 9.044, 14.646], [1.038, 3.985, 22.665], [8.057, 0.29, 18.458], [1.04, 7.485, 22.664], [0.717, 9.234, 24.477], [10.07, 7.484, 24.057], [1.762, 7.619, 14.837], [7.606, 2.15, 20.893], [9.197, 5.482, 16.811], [6.23, 2.16, 14.61], [0.425, 4.176, 13.651], [4.818, 3.982, 24.055], [8.819, 0.484, 22.472], [8.012, 9.267, 20.803], [8.775, 2.236, 24.432], [8.82, 7.483, 22.473], [1.107, 1.961, 19.169], [4.235, 3.482, 18.33], [7.406, 2.234, 22.957], [10.694, 0.18, 19.822], [2.295, 2.208, 20.824], [3.552, 9.555, 14.866], [3.568, 0.484, 22.468], [6.291, 0.484, 22.665], [10.071, 0.482, 24.056], [1.04, 0.484, 22.661], [2.154, 5.736, 22.951], [6.456, 5.917, 18.915], [5.965, 2.233, 24.482], [7.407, 9.234, 22.954], [3.903, 0.487, 20.304], [6.293, 7.483, 22.664], [10.069, 3.983, 24.058], [8.774, 9.236, 24.43], [8.819, 0.624, 20.364], [3.566, 3.984, 22.47], [0.716, 5.734, 24.479], [2.253, 8.617, 16.992], [10.65, 7.747, 19.623], [9.339, 6.68, 15.27], [2.522, 0.504, 18.767], [10.218, 0.37, 13.944], [4.84, 5.6, 20.252], [10.255, 5.446, 20.425], [6.972, 7.54, 14.899], [9.831, 2.451, 13.797], [6.453, 2.485, 17.153], [1.896, 3.424, 12.697], [2.203, 6.402, 16.297], [5.835, 10.426, 13.387], [2.352, 5.791, 20.85], [10.484, 1.762, 17.473], [6.446, 4.83, 14.355], [1.344, 9.155, 18.793], [1.131, 5.726, 19.446], [5.135, 7.46, 18.578], [5.667, 2.512, 18.529], [10.196, 9.546, 17.411], [9.363, 0.494, 17.176], [2.454, 6.988, 18.762], [5.986, 6.056, 15.354], [7.896, 3.161, 14.301], [8.87, 4.576, 12.884]]}, "run_times": ["melt and quench of 2 cells with the learned potential PET-MAD, 64 runs (170 atoms): 2,926 to 6,431 s each on 4 vCPUs (AMD EPYC, Intel Xeon).", "r²SCAN relaxation, 128 runs (170 atoms): 110 to 1,240 s each on 16 vCPUs (AMD EPYC, Intel Xeon).", "HSE06 single point, 3 runs (170 atoms): 637 to 2,384 s each on 16 vCPUs (AMD EPYC, Intel Xeon)."]}